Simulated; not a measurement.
{"formula": "CrPt3", "space_group": "Pm-3m", "property": "magnetic ground state among collinear orders", "method": {"name": "r²SCAN", "program": "dft", "known_error": "On metals of V to Ni other than oxides and halides in our tests, it told rightly whether a magnet has a net moment or is an antiferromagnet in 82 of 96, made strong magnets' net moments 14% too large on average, and gave moments to 13 of 22 that have no magnetic order."}, "notes": ["The moments are spins alone, and a site's is that within a sphere whose radius is about 0.4 of its atom's shortest bond.", "The values with spin–orbit coupling rest on a further run, with no atom moved and the spins started along c. All the others leave it out.", "r²SCAN can give a metal moments that are too large, or that the real one lacks, and can choose the wrong order."], "caution": "Some of these results are doubtful; see the notes after them.", "values": {"magnetic_order": "antiferromagnetic", "kind_of_order_is_decided_in_this_method": false, "net_moment_μB_per_formula_unit": 0.0, "site_moments_μB": {"Cr": [3.14, -3.14], "Pt": [0.05, -0.05, 0.0]}, "with_spin_orbit": {"sizes_of_spin_moments_μB": {"Cr": 3.14}}, "without_it_on_the_same_k_points": {"sizes_of_spin_moments_μB": {"Cr": 3.14}}, "list_of_orders": [{"order": "spins opposed in all of the Cr–Cr pairs at 3.90 Å", "energy_meV_per_magnetic_atom": -1.2}, {"order": "parallel spins", "energy_meV_per_magnetic_atom": 0}, {"order": "the ground state's order (spins opposed in 1/6 of the Cr–Cr pairs at 3.90 Å)", "energy_meV_per_magnetic_atom": 1.1}, {"order": "spins opposed in 1/3 of the Cr–Cr pairs at 3.90 Å", "energy_meV_per_magnetic_atom": 102}]}, "measured": ["The measured magnetic order is ferrimagnetic, by magnetic measurements, on an annealed alloy (Besnus et al., Le Journal de Physique Colloques, 1974).", "The measured net moment is 2.52 μB per formula unit, from the magnetisation, on an annealed alloy (Besnus et al., Le Journal de Physique Colloques, 1974).", "A real order can be non-collinear, or repeat over a longer distance than any of the few arrangements that are calculated.", "A measured moment includes the orbital part, which a calculation without spin–orbit coupling leaves out.", "Measured: net moment 0.63 μB/atom (from the magnetisation, on an annealed alloy).", "Measured: saturation moment per atom 0.545 μB (Cu3Au type, 0 K, ordered state)."], "structure": {"cell": {"a": 3.9}, "sites": [["Cr", "1a", 0, 0, 0], ["Pt", "3c", 0, 0.5, 0.5]], "relaxed_in": "r²SCAN", "starting_structure": "a measured one from the Crystallography Open Database"}, "ground_state": {"method": "r²SCAN", "program": "dft", "energy_above_hull_meV_per_atom": 0}, "notes_on_the_results": {"notes": ["By their coarse meshes of k-points, the list's energies can be several meV off.", "Learned potentials relaxed some other structures of this formula and put them higher, and DFT didn't calculate them, so one may still be lower.", "The magnetic order is undecided, since the lowest states are too close to rank with confidence. One of them has a net moment of 2.9 μB per formula unit, and the values are for another. Spins are opposed in 1/6 of the Cr–Cr pairs at 3.90 Å and in 1/3 at 5.51 Å. The spins form (100) layers 3.9 Å apart, two up and two down.", "This is the lowest state found from five collinear starts. The list's distances and energies, per Cr, are from rougher runs with fewer k-points, on the structure relaxed from parallel spins. With the two compared states relaxed and with the full k-points, this state lies 3.0 meV per Cr below parallel spins. The order that is lowest in the list ends 10.0 meV per Cr above this one. The list leaves out further states, from +119 up.", "By our own fit to the orders' energies, the couplings compete. So a non-collinear order, which this search leaves out, may be lower.", "In its magnetic order, a distortion strains the crystal by up to 0.5% and shifts atoms by up to 0.04 Å, which is averaged out in the structure that is given."]}}